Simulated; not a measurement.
{"formula": "Ba3Pt2In", "space_group": "P2_1/c", "property": "plasma frequency and Fermi velocity", "method": {"name": "r²SCAN", "program": "The DFT code and BoltzTraP2 26.3.1", "known_error": "In our tests on 28 metals, its plasma frequencies missed the measured ones by 13% in the median and were mostly too high, most of all in the magnets Fe and FeSn, at 1.7 and 2.6 times the measured."}, "notes": ["BoltzTraP2 interpolated the bands from 1469 irreducible k-points. The sums over the Fermi surface are at 300 K, without spin–orbit coupling. The plasma frequency is Drude's, unscreened. All electrons are taken to have one mean free path λ, which isn't calculated. Correlations that make electrons heavier are left out."], "values": {"plasma_frequency_eV": 1.6, "rms_fermi_velocity_1e5_m_per_s": 2.49, "resistivity_times_mean_free_path_1e-16_ohm_m2": 51.5, "lowest_plasma_frequency_eV": 1.34, "highest_plasma_frequency_eV": 1.74, "resistivity_times_mean_free_path_along_best_axis_1e-16_ohm_m2": 45.0, "resistivity_times_mean_free_path_along_worst_axis_1e-16_ohm_m2": 68.5}, "structure": {"cell": {"a": 9.635, "b": 8.981, "c": 12.527, "beta": 129.87}, "sites": [["Ba", "4e", 0.2115, 0.1898, 0.1524], ["Ba", "4e", 0.2367, 0.5159, 0.9565], ["Ba", "4e", 0.2555, 0.5289, 0.4019], ["Pt", "4e", -0.0136, 0.2236, 0.8148], ["Pt", "4e", 0.4651, 0.492, 0.2727], ["In", "4e", 0.3302, 0.7215, 0.7252]], "relaxed_in": "r²SCAN", "starting_structure": "a calculated one from the Alexandria database"}, "ground_state": {"method": "r²SCAN", "program": "dft", "energy_above_hull_meV_per_atom": 38, "magnetic_order": "none"}, "notes_on_the_results": {"notes": ["The plasma frequency is 1.74 eV along b, 1.69 at 20° from a and 1.34 at 20° from the normal to the ab plane, with a root mean square of 1.60. On their own k-mesh, these sums have 0.55 states per eV and atom at the Fermi level.", "The resistivity times λ is 45.0 × 10⁻¹⁶ Ω m² along b, 46.7 at 19° from the normal to the bc plane and 68.5 at 19° from c, with a harmonic mean of 51.5."]}, "run_times": {"this_property": ["r²SCAN single point with band energies, 11 runs (24 atoms, 60 k-points): from 50 s (bands at 32 k-points) to 4.9 min (bands at 549 k-points) on 16 vCPUs (Intel Xeon), summing to 34 min.", "BoltzTraP2, band interpolation and Boltzmann transport, 5 runs (24 atoms, 9 bands): from 2 s (32 irreducible k-points) to 10 s (1,469 irreducible k-points) on 4 vCPUs (Intel Xeon), summing to 19 s.", "Together these used 9.0 vCPU-hours."]}}